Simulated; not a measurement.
{"formula": "Sr2RuO4", "space_group": "I4/mmm", "property": "sound speeds, the Debye temperature, and rough estimates of the thermal conductivity", "method": {"name": "Christoffel's equation for sound, starting from the crystal as relaxed in SCAN", "program": "VASP 6.6.1", "run_in": "SCAN", "by_quantity": ["Debye temperature, longitudinal speed of sound, transverse speed of sound: SCAN, from the elastic constants"], "in_general": "The elastic constants, from strained cells in the ground state's own method, give the speeds and the Debye temperature. Cahill's model gives the conductivity of a glass, and Slack's formula a rough one for the crystal, with no scattering calculated and the anharmonicity guessed from Poisson's ratio. In our test on 51 measured crystals, with r²SCAN's elastic constants, Slack's was typically off by a factor of 2.6, either way. The ground state's own program gives the stresses. Our own scripts fit the elastic constants to them, and apply the published formulas.", "caveats": ["The ground state's runs didn't search the filling of the open d or f shell, so a state of lower energy, perhaps with a gap, may have been missed."]}, "structure": {"cell": {"a": 3.882, "c": 12.655}, "sites": [["Sr", "4e", 0, 0, 0.354], ["Ru", "2a", 0, 0, 0], ["O", "4c", 0, 0.5, 0], ["O", "4e", 0, 0, 0.1617]], "relaxed_in": "SCAN", "starting_structure": "a measured one from the Crystallography Open Database"}, "values": {"longitudinal_sound_speed_of_a_polycrystal_in_km/s": 6.63, "shear_sound_speed_of_a_polycrystal_in_km/s": 3.68, "Debye_mean_of_the_sound_speeds_in_km/s": 4.07, "highest_sound_speed_in_any_direction_in_km/s": 7.35, "lowest_sound_speed_in_any_direction_in_km/s": 3.16, "acoustic_impedance_of_a_polycrystal_in_MRayl": 39.3, "Debye_temperature_from_the_elastic_constants_in_K": 507, "least_lattice_thermal_conductivity_at_300_K_by_Cahill's_model_in_W/(m_K)": 1.14, "lattice_thermal_conductivity_at_300_K_by_Slack's_formula_in_W/(m_K)": null}, "notes_on_the_results": {"notes": ["Sound, from the elastic constants by VASP's SCAN: in a polycrystal 6.63 km/s lengthwise and 3.68 in shear, from a bulk modulus of 154 GPa, a shear modulus of 80.3 GPa and a density of 5.93 g/cm³. Its acoustic impedance is 39.3 MRayl.", "The three waves' speeds in km/s are 7.35, 3.35 and 3.16 along a; 6.78, 3.35 and 3.35 along c. Over all directions they range from 3.16 to 7.35.", "Debye temperature: 507 K, from a mean speed of 4.07 km/s, which is over the single crystal's directions and weights the slowest waves most.", "Cahill's model gives 1.14 W/(m K) at 300 K for the conductivity that its lattice would have as a glass, which is roughly the least that it could have.", "In SCAN it is a metal, whose electrons carry and scatter heat, so Slack's estimate is left out."]}, "run_times": {"this_calculation": ["The learned potential PET-OMat, finite-difference Hessian to precondition DFT's relaxation, 5 runs (7 atoms): 9 s each on 4 vCPUs (AMD EPYC), summing to 45 s.", "VASP, SCAN relaxation in a fixed cell for the elastic constants, 5 runs (7 atoms, 18×18×18 k-mesh, spin-polarised): from 12 min (2 steps) to 85 min (3 steps) on 32 vCPUs (AMD EPYC), summing to 4.1 h.", "Together these used 132 vCPU-hours."]}}